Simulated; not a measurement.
{"formula": "TiNbTe4", "space_group": "P2/m", "property": "electric field gradients and quadrupole couplings", "method": {"name": "r²SCAN+rVV10", "program": "dft", "known_error": "In our tests on 74 crystals, 83 quadrupole couplings of various elements lay typically 10% from the measured ones, and within 25% four times in five, though small ones can be far off."}, "notes": ["The gradients are for atoms at rest. Vzz is the tensor's principal value of largest size. A coupling is the size of eQVzz/h, for the isotope's tabulated quadrupole moment Q (Stone, IAEA, INDC(NDS)-0833, 2021). A site's number counts its element's sites in the structure's order.", "Spin–orbit coupling is left out, which can move the gradients at and beside Te. In our tests it moved some heavy elements' by next to nothing, and Bi's in Bi₂Se₃ by over half."], "caution": "Some of these results are doubtful; see the notes after them.", "structure": {"cell": {"a": 6.447, "b": 3.721, "c": 7.304, "beta": 107.11}, "sites": [["Ti", "1a", 0, 0, 0], ["Nb", "1e", 0.5, 0.5, 0], ["Te", "2m", 0.2442, 0, 0.7453], ["Te", "2n", 0.2468, 0.5, 0.252]], "relaxed_in": "r²SCAN+rVV10", "starting_structure": "a calculated one from the Alexandria database"}, "values": {"sites": {"Ti": {"Vzz_1e21_V_per_m2": -3.62, "asymmetry": 0.13, "isotope": "49Ti", "quadrupole_coupling_size_MHz": 21.6, "highest_NQR_line_MHz": 4.63}, "Nb": {"Vzz_1e21_V_per_m2": -7.27, "asymmetry": 0.11, "Vzz_axis": "at 49° to its shortest bond (to Te)", "isotope": "93Nb", "quadrupole_coupling_size_MHz": 56.3, "highest_NQR_line_MHz": 9.37}, "Te1": {"Vzz_1e21_V_per_m2": -13.8, "asymmetry": 0.1}, "Te2": {"Vzz_1e21_V_per_m2": -11.5, "asymmetry": 0.01}}}, "ground_state": {"method": "r²SCAN+rVV10", "program": "dft", "energy_above_hull_meV_per_atom": 35, "magnetic_order": "none"}, "notes_on_the_results": {"notes": ["By Löwdin's projections, Nb's d orbitals hold 4.27 electrons, and dxy + dx²−y² − (dxz + dyz)/2 − dz² is −0.14, with z along the axis of Vzz. These counts move charge from anions to cations, so they compare only between sites with like neighbours, and to about 0.03 electron. A positive imbalance makes Vzz more positive, but uneven p orbitals, which aren't counted, often outweigh it.", "At Ti, Te1 and Te2, a coarser mesh of k-points may change the gradient by up to a quarter, or by 0.04 × 10²¹ V/m² where it is small.", "The remaining notes are on the crystal's structure and ground state.", "Another structure of this formula, one built by analogy in space group C2/m, lies 8 meV per atom below the crystal."]}, "run_times": {"this_property": ["r²SCAN+rVV10 single point with electric field gradients, 2 runs (6 atoms): 22 s (2,310 k-points) and 22 s (1,120 k-points) on 16 vCPUs.", "r²SCAN+rVV10 single point (6 atoms, 528 k-points): 12 s on 16 vCPUs (AMD EPYC).", "Together these used 15 vCPU-minutes."]}}